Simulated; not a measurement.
{"formula": "NbVCu2Ge4", "space_group": "P4mm", "property": "magnetocrystalline anisotropy and orbital moments", "method": {"name": "r²SCAN with spin–orbit coupling, in the projected form, by second variation, summed by tetrahedra", "program": "dft", "known_error": "On 20 ferromagnetic metals in our tests, given their measured structures and orders, it had the measured easy direction for 16 and the anisotropy constant within a factor of two for 10, but another order can reverse its sign. r²SCAN has no unique form for spins that can tilt. On 60 random magnets with small cells, in the DFT code but with smearing, older PAW data and coarser k-meshes, the spin–orbit part in its multicollinear form, which we trust less, differed from the projected form's by a median of 21%, and had the other sign for 6. In the projected form, second variation came within 10% of self-consistent runs for 56 of the 58 of those that had both."}, "notes": ["The anisotropy is for 0 K, and includes the dipolar energy. We haven't tested the orbital moments against measurements."], "caution": "The crystal's structure or ground state is in some doubt; see the notes after the results.", "values": {"anisotropy_constant_MJ_per_m3": -0.022, "anisotropy_energy_meV_per_magnetic_atom": -0.016, "easy_plane_at_right_angles_to": "c", "direction_is_clear_of_the_k_point_error": true, "orbital_moments_μB": {"spins along c": {"Nb": 0.0, "V": -0.003}, "spins along a": {"Nb": 0.002, "V": -0.001}}}, "structure": {"cell": {"a": 3.637, "c": 8.797}, "sites": [["Nb", "1a", 0, 0, 0], ["V", "1b", 0.5, 0.5, 0.4516], ["Cu", "2c", 0.5, 0, 0.7178], ["Ge", "1a", 0, 0, 0.5315], ["Ge", "1b", 0.5, 0.5, 0.9064], ["Ge", "2c", 0.5, 0, 0.233]], "relaxed_in": "r²SCAN", "starting_structure": "a calculated one from the Open Quantum Materials Database"}, "ground_state": {"method": "r²SCAN", "program": "dft", "energy_above_hull_meV_per_atom": 36, "magnetic_order": "antiferromagnetic", "kind_of_order_is_decided_in_this_method": false}, "notes_on_the_results": {"notes": ["In the calculated order, spins are parallel out to 8.13 Å, and opposed in all of the V–V pairs at 8.80 Å and in all at 9.52 Å. The real crystal's pattern can be another.", "Spin–orbit coupling is added to the collinear state by second variation. In r²SCAN the spin moments within atomic spheres are V ±0.29 μB.", "The spins lie in the plane at right angles to c. Along c they cost 0.0159 meV per magnetic atom more, so K = −0.0219 MJ/m³, to within about 0.0037 from the k-points and how they are summed.", "In meV per magnetic atom, the energy along a less that along c is made of −0.0152 from spin–orbit coupling in second variation with smearing, −0.0003 from removing the smearing and −0.0004 from the dipolar fields between the atoms (without a sample's shape). Half the change in each element's spin–orbit energy is Nb −0.0089, V −0.0047, Cu +0.0030, Ge −0.0040. That splits what two elements cause together equally between them, and would add up to the first part if second order were exact.", "Orbital moments are means over a site's atoms, projected on orthogonalised (Löwdin) atomic orbitals, in second variation, and positive where parallel to the atom's spin.", "The dipolar part is summed over the spin density of the run without spin–orbit coupling. It leaves out each atom's field on itself, taking an atom to be all the points that lie nearest to it.", "In its projected form, r²SCAN sees the spin density only along the direction that is being tested, so a tilt of the spins away from that direction has no exchange field.", "The finest k-mesh has 1,600 points. The directions' energies are summed on it by tetrahedra, which have no smearing but converge more slowly with the k-mesh. The density, the spin and orbital moments and the elements' shares have a Gaussian smearing of 0.1 eV. The PAW data and the cutoff, of 495 eV, are the defaults of the DFT code.", "The remaining notes are on the crystal's structure and ground state.", "The magnetic order is undecided, since the lowest states are too close to rank with confidence. DFT often gives a metal weak moments that the real one lacks, so this one's may not be real."]}, "run_times": {"this_property": ["r²SCAN single point (16 atoms, 200 k-points, spin-polarised): 45 s on 8 vCPUs (Intel Xeon).", "NumPy and SciPy, dipolar sum over the spin density: 6 s on 8 vCPUs (Intel Xeon).", "r²SCAN single point with force-theorem magnetic anisotropy, continued from the converged state (16 atoms, 200 k-points, 1,600-point k-mesh for the non-self-consistent bands, spin-polarised): 6.3 min on 8 vCPUs (Intel Xeon).", "Together these used 57 vCPU-minutes."]}}